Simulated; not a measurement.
{"formula": "C6H14N2O10", "space_group": "P-1", "property": "orbital make-up of the electronic states", "method": {"name": "r²SCAN+rVV10, with Löwdin's projections of the states", "program": "our DFT code", "known_error": "In our tests on 61 crystals, our DFT code and VASP agreed within 0.05 eV on a centre and 1 point on a share nine times in ten, but another choice of orbitals often changes a share by 10 to 60% of itself, and typically moves a centre by 0.1 eV, or by 0.3 for an early metal's d and 0.7 for a metal's p."}, "notes": ["Our DFT code projects the states on free atoms' orbitals, made orthogonal by Löwdin's method, and our own script averages over energy, so counts and shares are approximate.", "A shell's centre is the mean energy of the middle 80% of its filled states, over all its element's atoms, and its marks are the means around their 10% and 90% points. Its count includes its share of the bonds, so a formally empty shell has one too.", "What a shell has below the lowest energy that is counted, as in the 2s bands of N, O and F, is left out, so its count can be short.", "Energies are from the valence-band top, and states are counted down to −12 eV. A shell may have gaps between its marks, so its centre is a mean and needn't be a level. Weight in a distant band can pull a mark far out, and the centre too.", "The shares of the highest filled and the lowest empty state are means over any states that are degenerate with them. Those within 0.3 eV can differ, since a flatter band nearby can outweigh that state.", "The rest of the states lies in shells that aren't named, such as most elements' outer s, or in no orbital, as between the atoms.", "The remaining notes are on the crystal's structure and ground state.", "In a crystal of molecules, the gap in r²SCAN+rVV10 was typically 35 to 45% narrower than by G₀W₀ in our tests."], "values": {"filled_shells": {"C 2p": {"electrons_per_atom": 2.6, "centre_eV": -5.28, "lower_mark_eV": -9.0, "upper_mark_eV": -1.4}, "H 1s": {"electrons_per_atom": 0.5, "centre_eV": -5.88, "lower_mark_eV": -9.1, "upper_mark_eV": -2.0}, "O 2p": {"electrons_per_atom": 4.6, "centre_eV": -3.61, "lower_mark_eV": -8.0, "upper_mark_eV": -0.9}, "N 2p": {"electrons_per_atom": 1.9, "centre_eV": -7.69, "lower_mark_eV": -8.8, "upper_mark_eV": -5.8}}, "shares_within_0.3_eV_of_the_valence_band_top_percent": {"O 2p": 71, "C 2p": 21, "H 1s": 4, "N 2p": 1, "the rest": 4}, "shares_within_0.3_eV_of_the_conduction_band_bottom_percent": {"O 2p": 53, "N 2p": 39, "C 2p": 3, "H 1s": 2, "the rest": 3}, "shares_of_the_highest_filled_state_percent": {"O 2p": 66, "C 2p": 24, "H 1s": 5, "N 2p": 1, "the rest": 4}, "shares_of_the_lowest_empty_state_percent": {"O 2p": 52, "N 2p": 39, "C 2p": 3, "H 1s": 2, "the rest": 4}}, "structure": {"cell": {"a": 4.617, "b": 7.785, "c": 7.937, "alpha": 64.96, "beta": 86, "gamma": 86.76}, "sites": [["C", "2i", 0.0421, 0.3742, 0.1928], ["C", "2i", 0.0394, 0.4164, 0.8627], ["C", "2i", 0.0753, 0.7, 0.9366], ["H", "2i", 0.0661, 0.6321, 0.2281], ["H", "2i", 0.1611, 0.9692, 0.8476], ["H", "2i", 0.2771, 0.3536, 0.2023], ["H", "2i", 0.3118, 0.6862, 0.9335], ["H", "2i", 0.3435, 0.9928, 0.1602], ["H", "2i", 0.3929, 0.2826, 0.8254], ["H", "2i", 0.4842, 0.8761, 0.3457], ["O", "2i", 0.0136, 0.1085, 0.1157], ["O", "2i", 0.0486, 0.279, 0.5131], ["O", "2i", 0.3038, 0.8191, 0.5859], ["O", "2i", 0.3441, 0.3982, 0.8442], ["O", "2i", 0.4795, 0.083, 0.7879], ["N", "2i", 0.0792, 0.7325, 0.6108]], "relaxed_in": "r²SCAN+rVV10", "starting_structure": "a measured one from the Crystallography Open Database"}, "ground_state": {"method": "r²SCAN+rVV10", "program": "our DFT code", "energy_above_hull_meV_per_atom": 348, "magnetic_order": "none"}, "notes_on_the_results": {"notes": ["The remaining notes are on the crystal's structure and ground state.", "Its volume ends 5% smaller than in the measured structure from which it began. The calculation leaves out thermal and zero-point expansion."]}, "run_times": {"this_property": ["Our DFT code, r²SCAN+rVV10 single point with density of states (32 atoms, 96 k-points, 768-point k-mesh for the density of states): 81 s on 16 vCPUs (Intel Xeon)."]}}